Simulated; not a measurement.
{"formula": "CdSiAsP", "space_group": "I2_12_12_1", "property": "piezoelectric response", "method": {"name": "r²SCAN, from the Berry phases and stresses of strained cells, the Born charges and the vibrations at Γ, at 0 K", "program": "dft", "known_error": "In our tests of r²SCAN on three crystals like wurtzite, d₃₃ was 2 to 20% from the measured one, and a soft crystal's coefficients, or those whose electrons' and atoms' parts largely cancel, can be much further off."}, "notes": ["The coefficients are the independent ones of one domain, in Voigt's notation, with x along a and y in the plane of a and b. e is for a held strain, and d for a free crystal.", "The remaining notes are on the crystal's structure and ground state.", "The gap in r²SCAN is typically 20 to 30% too narrow, by our tests."], "caution": "Some of these results are doubtful; see the notes after them.", "structure": {"cell": {"a": 5.765, "b": 5.845, "c": 10.705}, "sites": [["Cd", "4c", 0, 0.25, 0.1172], ["Si", "4c", 0, 0.25, 0.6209], ["As", "4a", 0.2882, 0, 0.25], ["P", "4b", 0.25, 0.5486, 0]], "relaxed_in": "r²SCAN", "starting_structure": "a calculated one, made by putting other elements into a structure from the Materials Project or the Crystallography Open Database and relaxing it with the learned potential PET-OMat"}, "values": {"largest_longitudinal_e_C_per_m2": 0.1, "largest_longitudinal_d_pC_per_N": 1.0, "largest_shear_d_pC_per_N": 3.1, "size_of_hydrostatic_d_pC_per_N": 0.0, "largest_longitudinal_g_mV_m_per_N": 8.3, "largest_thickness_coupling_k2_percent": 0.1, "largest_shear_thickness_coupling_k2_percent": 0.4, "largest_clamped_film_e31f_C_per_m2": 0.16, "largest_harvesting_figure_GPa": 0.2, "e_C_per_m2": {"e14": -0.16, "e25": -0.16, "e36": 0.06}, "d_pC_per_N": {"d14": -3.0, "d25": -3.1, "d36": 1.2}, "elastic_constants_GPa": {"C11": 114, "C12": 53.7, "C13": 60.5, "C22": 116, "C23": 60.8, "C33": 98.4, "C44": 52.7, "C55": 51.6, "C66": 48.4}}, "ground_state": {"method": "r²SCAN", "program": "dft", "energy_above_hull_meV_per_atom": 6, "magnetic_order": "none"}, "notes_on_the_results": {"notes": ["The longitudinal e is largest in size along (x, y, z) = (0.58, 0.58, 0.58), at −0.10 C/m². Of that, +0.76 comes from the electrons with the atoms held, and −0.86 from the atoms' shifts.", "A plate's most nearly longitudinal thickness vibration has a coupling k² of up to 0.1%, with the plate's normal along (x, y, z) = (0.60, 0.60, 0.54). Along it, the static permittivity with the cell held is 13.0, and the stiffness against stretching is 143 GPa. A shear thickness vibration's k² is up to 0.4%, with the normal along (x, y, z) = (0.71, 0.71, 0.00). Its motion is along (x, y, z) = (0.00, 0.00, 1.00), with an e of 0.16 C/m² in size and a stiffness at zero field of 52.2 GPa. The static permittivity along that normal is 13.1.", "In a film that its substrate holds in the plane, the transverse coefficient e₃₁,f, which is the charge on its faces for a stretch in the plane, is up to 0.16 C/m² in size, with the film's normal along b. With that normal, e₃₁,f is −0.16 C/m² for a stretch along (x, y, z) = (0.71, 0.00, 0.71), against +0.16 for one across that. Of the −0.16, +0.61 comes from the electrons with the atoms held, and −0.77 from the atoms' shifts. The harvesting figure e₃₁,f²/ε is up to 0.2 GPa, with the normal along b, where the film's relative permittivity is 13.2.", "In size, the largest longitudinal d is 1.0 pC/N, along (x, y, z) = (0.58, 0.58, 0.58). The largest voltage coefficient g of a plate with electrodes on its faces, which is d over the free crystal's permittivity, both along its normal, is 8.3 mV m/N, along (x, y, z) = (0.57, 0.57, 0.58). The largest shear coefficient of any cut is 3.1 pC/N in size, with the field along b, and the shear in the plane normal to the field. The crystal isn't polar, so an equal pressure on all sides gives no polarisation.", "The electrons' and the atoms' parts largely cancel, so e and the figures that follow from it are rough."]}, "run_times": {"this_property": ["r²SCAN DFPT Γ-point phonons, permittivity and Born charges with their ground state (8 atoms, 128 k-points, 960-point non-uniform k-mesh for the field's response in a reduced basis): 6.5 min on 16 vCPUs (AMD EPYC).", "r²SCAN single point with Berry-phase polarisation, 7 runs (8 atoms, 6×6×6 k-mesh): 37 to 48 s each on 4 vCPUs (AMD EPYC), summing to 5.2 min.", "Together these used 2.1 vCPU-hours."]}}